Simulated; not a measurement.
{"formula": "Y3TaPt12", "space_group": "P4/mmm", "property": "Bader charges", "method": {"name": "r²SCAN, with Bader's analysis of the density", "program": "our DFT code", "known_error": "In our tests on over 100 crystals, our DFT code's and VASP's mean charges of an element differed by 0.01 e in the median, and by about 0.3 e at most, in perchlorates, where our DFT code's match a calculation with all the electrons."}, "notes": ["Sites are numbered by element in the order of the structure's list, and are given only where an element's atoms differ by 0.05 e or more.", "A Bader charge is not an oxidation state: in a salt it's usually smaller, and in an alloy it also counts how the atoms share the space.", "Our own script averages the atoms' charges, and gives any maximum of the density on a bond between two like atoms of a non-metal or metalloid to those atoms.", "Electrons between the atoms, as in an electride, count as an atom's unless the density has a maximum there.", "The values leave out spin–orbit coupling."], "values": {"mean_charges_e": {"Y": 1.8, "Ta": 1.88, "Pt": -0.61}, "charges_of_unlike_sites_e": {"Pt1": -0.62, "Pt2": -0.49, "Pt3": -0.65, "Pt4": -0.61, "Pt5": -0.6}, "mean_basin_volumes_Å3": {"Y": 12.2, "Ta": 11.7, "Pt": 18.4}}, "structure": {"cell": {"a": 4.063, "c": 16.27}, "sites": [["Y", "1a", 0, 0, 0], ["Y", "2g", 0, 0, 0.2514], ["Ta", "1b", 0, 0, 0.5], ["Pt", "1c", 0.5, 0.5, 0], ["Pt", "1d", 0.5, 0.5, 0.5], ["Pt", "2h", 0.5, 0.5, 0.2566], ["Pt", "4i", 0, 0.5, 0.1274], ["Pt", "4i", 0, 0.5, 0.3854]], "relaxed_in": "r²SCAN", "starting_structure": "a calculated one from the Alexandria database"}, "ground_state": {"method": "r²SCAN", "program": "our DFT code", "energy_above_hull_meV_per_atom": 2, "magnetic_order": "none"}, "run_times": {"this_property": ["Our DFT code, r²SCAN single point with Bader charges (16 atoms, 768 k-points): 35 s on 16 vCPUs (Intel Xeon)."]}}